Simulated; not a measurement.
{"series": "3 layers of MoS₂", "what_changes": "the stacking", "about": "These values are gathered from the members' own records, and the series may have further members that aren't given here. A pair of members is compared in the methods that have both. The methods disagree on it if two put it in opposite orders, each by more than any stated margin, and it's otherwise too close to tell if one is within that margin. Signs are counted likewise. A percentage is null where the mean size is within the margin. Agreement between methods doesn't show that they're right.", "quantities": [{"quantity": "the potential's step, in mV", "methods_and_checks": ["Plane-wave PAW DFT in VASP, for free-standing layers with static nuclei, each in its method's own structure. Any values in HSE06 or the RPA are instead single points on the r²SCAN+rVV10 structures. Each layer's type of structure is assumed, and it may never have been made in that form. A stacking's letters are its planes' sites from the bottom, with capitals for the anions and a space between layers. A step is the electrostatic potential in the vacuum above less that below. r²SCAN+rVV10's steps are 10% off measured ones in bilayers and 20% in thicker stacks, for BN and dichalcogenides. It puts MoS₂'s above those of WS₂, MoSe₂ and WSe₂, where the one study of all four puts it lowest. Binding energies and gaps weren't checked against measurements. "], "members": [{"member": "AbA BaB AbA", "r²SCAN+rVV10": 0.0, "LDA": 0.0, "HSE06-D3(BJ)": 0.0}, {"member": "AbA BcB AbA", "r²SCAN+rVV10": 0.0, "LDA": 0.0, "HSE06-D3(BJ)": 0.0}, {"member": "AbA BcB CaC", "r²SCAN+rVV10": -110.2, "LDA": -168.0, "HSE06-D3(BJ)": -101.0}, {"member": "AbA BcB CbC", "r²SCAN+rVV10": -55.5, "LDA": -83.8, "HSE06-D3(BJ)": -50.9}, {"member": "AbA CaC AbA", "r²SCAN+rVV10": 0.0, "LDA": 0.0, "HSE06-D3(BJ)": 0.0}, {"member": "AbA CaC AcA", "r²SCAN+rVV10": 55.5, "LDA": 83.4, "HSE06-D3(BJ)": 50.8}], "agreement": {"margin": 2.0, "all methods": {"on_each_member's_sign": {"agree": 3, "disagree": 0, "too_close_to_tell": 3}, "on_each_pair's_order": {"agree": 12, "disagree": 0, "too_close_to_tell": 3}}, "LDA against r²SCAN+rVV10": {"on_each_member's_sign": {"agree": 3, "disagree": 0, "too_close_to_tell": 3}, "on_each_pair's_order": {"agree": 12, "disagree": 0, "too_close_to_tell": 3}, "mean_difference": -9.7, "mean_absolute_difference_as_percent_of_the_mean_size": 51.5, "mean_absolute_difference_in_changes_between_members_as_percent_of_their_mean_size": 51.6}, "HSE06-D3(BJ) against r²SCAN+rVV10": {"on_each_member's_sign": {"agree": 3, "disagree": 0, "too_close_to_tell": 3}, "on_each_pair's_order": {"agree": 12, "disagree": 0, "too_close_to_tell": 3}, "mean_difference": 1.52, "mean_absolute_difference_as_percent_of_the_mean_size": 8.4, "mean_absolute_difference_in_changes_between_members_as_percent_of_their_mean_size": 8.4}}}, {"quantity": "the binding energy per interface, in meV/Å²"}, {"quantity": "the gap, in eV", "methods_and_checks": ["Plane-wave PAW DFT in VASP, for free-standing layers with static nuclei, each in its method's own structure. Any values in HSE06 or the RPA are instead single points on the r²SCAN+rVV10 structures. Each layer's type of structure is assumed, and it may never have been made in that form. A stacking's letters are its planes' sites from the bottom, with capitals for the anions and a space between layers. A step is the electrostatic potential in the vacuum above less that below. r²SCAN+rVV10's steps are 10% off measured ones in bilayers and 20% in thicker stacks, for BN and dichalcogenides. It puts MoS₂'s above those of WS₂, MoSe₂ and WSe₂, where the one study of all four puts it lowest. Binding energies and gaps weren't checked against measurements. "], "members": [{"member": "AbA BaB AbA", "r²SCAN+rVV10": 1.22, "LDA": 0.949, "HSE06": 1.628}, {"member": "AbA BcB AbA", "r²SCAN+rVV10": 1.169, "LDA": 0.945, "HSE06": 1.579}, {"member": "AbA BcB CaC", "r²SCAN+rVV10": 1.145, "LDA": 0.936, "HSE06": 1.557}, {"member": "AbA BcB CbC", "r²SCAN+rVV10": 1.168, "LDA": 0.95, "HSE06": 1.58}, {"member": "AbA CaC AbA", "r²SCAN+rVV10": 1.177, "LDA": 0.955, "HSE06": 1.587}, {"member": "AbA CaC AcA", "r²SCAN+rVV10": 1.196, "LDA": 0.941, "HSE06": 1.605}], "agreement": {"margin": 0.01, "all methods": {"on_each_member's_sign": {"agree": 6, "disagree": 0}, "on_each_pair's_order": {"agree": 0, "disagree": 2, "too_close_to_tell": 13}}, "LDA against r²SCAN+rVV10": {"on_each_member's_sign": {"agree": 6, "disagree": 0}, "on_each_pair's_order": {"agree": 3, "disagree": 1, "too_close_to_tell": 11}, "mean_difference": -0.233, "mean_absolute_difference_as_percent_of_the_mean_size": 19.8, "mean_absolute_difference_in_changes_between_members_as_percent_of_their_mean_size": 90.6}, "HSE06 against r²SCAN+rVV10": {"on_each_member's_sign": {"agree": 6, "disagree": 0}, "on_each_pair's_order": {"agree": 12, "disagree": 0, "too_close_to_tell": 3}, "mean_difference": 0.41, "mean_absolute_difference_as_percent_of_the_mean_size": 34.8, "mean_absolute_difference_in_changes_between_members_as_percent_of_their_mean_size": 6.2}}}]}